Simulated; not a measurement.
{"formula": "Ag3Au6Ga", "space_group": "P2_1/m", "property": "relaxed structure and formation energy", "method": {"name": "r²SCAN", "program": "dft", "known_error": "On alloys and other crystals with few anions or none in our tests, it missed measured formation enthalpies by 0.05 eV per atom and volumes by 1.5% on average. Its competing phases and elements may have used any of our builds. Put on one zero, their energies agreed within 0.13 meV per atom in nine of ten, but about one magnetic run in fifty ended in another state."}, "notes": ["A learned potential took the relaxation's first steps, and DFT finished it. No distortion of lower symmetry was looked for, except any that an order of spins or orbitals brings, so the crystal may be unstable against one.", "The values with spin–orbit coupling rest on a further run, with no atom moved. All the others leave it out.", "The hull is built from a list of measured and predicted phases of these elements, in the same method. Most of those were relaxed by a learned potential and then loosely by DFT, which in a few left the potential's cell as it was.", "In our tests the cohesive energies of 22 transition metals missed by 0.4 eV per atom on average, and a compound carries its elements' errors in proportion.", "The states at the Fermi level are averaged over about 0.1 eV.", "A label such as Ag1 counts that element's sites, in the structure's order.", "The formation energy is relative to fcc Ag, fcc Au and α-Ga.", "Our list of phases has no other structure of this formula, so none was compared."], "values": {"formation_energy_eV_per_atom": -0.071, "energy_above_hull_meV_per_atom": 29, "cohesive_energy_eV_per_atom": 3.27, "band_gap_eV": 0.0, "states_at_fermi_level_per_eV_per_atom": 0.28, "unenhanced_sommerfeld_coefficient_mJ_per_K2_per_mol_of_atoms": 0.66, "density_g_per_cm3": 15.06, "volume_Å3_per_atom": 17.36, "magnetic_order": "none", "formation_energy_with_spin_orbit_eV_per_atom": -0.071, "band_gap_with_spin_orbit_eV": 0.0, "states_at_fermi_level_with_spin_orbit_per_eV_per_atom": 0.29, "dimensions_of_bonding": 3, "is_polar": false, "nearest_neighbours_Å": {"Au–Ga": 2.64, "Au–Au": 2.84, "Ag–Au": 2.85}, "neighbours": {"Ag1": "8 Au at 2.88 to 3.05 Å and 4 Ag (2 at 2.89 and 2 at 2.97 Å) [cuboctahedron]", "Ag2": "10 Au at 2.85 to 3.09 Å and 2 Ag at 2.87 Å [cuboctahedron]", "Ag3": "8 Au at 2.85 to 3.08 Å and 4 Ag (2 at 2.87 and 2 at 2.89 Å) [cuboctahedron]", "Au1": "1 Ga at 2.74 Å, 5 Ag (3 at 2.88, 1 at 2.91 and 1 at 2.98 Å) and 6 Au (2 at 2.89, 2 at 2.92 and 2 at 2.96 Å) [cuboctahedron]", "Au2": "3 Ga (1 at 2.65 and 2 at 2.77 Å), 5 Au (2 at 2.89, 1 at 2.98 and 2 at 3.02 Å) and 4 Ag (1 at 3.05, 2 at 3.08 and 1 at 3.09 Å) [cuboctahedron]", "Au3": "1 Ga at 2.64 Å, 7 Au at 2.84 to 3.06 Å and 4 Ag (2 at 2.85, 1 at 2.86 and 1 at 3.01 Å) [cuboctahedron]", "Au4": "2 Ga at 2.83 Å, 8 Au at 2.84 to 2.98 Å and 2 Ag at 2.92 Å [cuboctahedron]", "Au5": "3 Ga (2 at 2.78 and 1 at 3.30 Å), 4 Ag (1 at 2.85, 2 at 2.89 and 1 at 2.95 Å) and 5 Au (3 at 2.89 and 2 at 2.96 Å)", "Au6": "5 Au (3 at 2.86 and 2 at 2.89 Å) and 7 Ag at 2.88 to 2.97 Å [cuboctahedron]", "Ga": "10 Au (9 at 2.64 to 2.83 and 1 at 3.30 Å)"}, "shortest_distances_of_other_pairs_Å": {"Ga–Ga": 3.44, "Ag–Ga": 3.88}, "lowest_mixture_of_other_formulas": [{"formula": "Ag2Au3", "space_group": "P4/m", "share_of_atoms": 0.75, "formation_energy_eV_per_atom": -0.071, "structure_is_from": "OQMD"}, {"formula": "Au3Ga2", "space_group": "Pnma", "share_of_atoms": 0.25, "formation_energy_eV_per_atom": -0.187, "structure_is_from": "Alexandria"}], "energy_above_that_mixture_meV_per_atom": 29}, "structure": {"cell": {"a": 9.178, "b": 4.131, "c": 9.169, "beta": 92.52}, "sites": [["Ag", "2e", 0.0547, 0.25, 0.3997], ["Ag", "2e", 0.2535, 0.25, 0.0186], ["Ag", "2e", 0.841, 0.25, 0.7905], ["Au", "2e", 0.1401, 0.25, 0.7089], ["Au", "2e", 0.3781, 0.25, 0.3371], ["Au", "2e", 0.5492, 0.25, 0.889], ["Au", "2e", 0.6574, 0.25, 0.1843], ["Au", "2e", 0.7498, 0.25, 0.4892], ["Au", "2e", 0.9524, 0.25, 0.0943], ["Ga", "2e", 0.4229, 0.25, 0.6249]], "relaxed_in": "r²SCAN", "before_relaxation": {"source": "a calculated one from the Alexandria database", "space_group": "P2_1/m", "cell": {"a": 9.188, "b": 4.211, "c": 9.277, "beta": 93.34}, "sites": [["Ag", "2e", 0.0531, 0.25, 0.4004], ["Ag", "2e", 0.2529, 0.25, 0.0162], ["Ag", "2e", 0.8432, 0.25, 0.7916], ["Au", "2e", 0.1443, 0.25, 0.7068], ["Au", "2e", 0.3724, 0.25, 0.329], ["Au", "2e", 0.548, 0.25, 0.8894], ["Au", "2e", 0.6569, 0.25, 0.1864], ["Au", "2e", 0.7453, 0.25, 0.4917], ["Au", "2e", 0.9517, 0.25, 0.0952], ["Ga", "2e", 0.4305, 0.25, 0.6175]]}}, "notes_on_the_results": {"notes": ["No lower state came from starting with parallel spins.", "Its electrons could fill whole bands, but these overlap the next by at least 1.74 eV."]}, "run_times": {"relaxation_and_ground_state": ["The learned potential PET-MAD, first guess at the structure, which DFT may not use (20 atoms): 8 s on 4 vCPUs (AMD EPYC).", "r²SCAN single point (20 atoms, 24 k-points, spin-polarised): 36 s on 4 vCPUs (Intel Xeon).", "r²SCAN single point, 4 runs (20 atoms): from 14 s (90 k-points, light settings) to 37 s (256 k-points) on 16 vCPUs (Intel Xeon), summing to 93 s.", "r²SCAN relaxation, 2 runs (20 atoms, 5 steps): 38 s (108 k-points) and 60 s (256 k-points) on 16 vCPUs (Intel Xeon).", "r²SCAN single point with band energies (20 atoms, 126 k-points, bands at 172 k-points): 48 s on 16 vCPUs (Intel Xeon).", "r²SCAN single point with density of states (20 atoms, 72 k-points, 576-point k-mesh for the density of states): 48 s on 16 vCPUs (Intel Xeon).", "r²SCAN+SOC single point with density of states (20 atoms, 72 k-points, 576-point k-mesh for the density of states): 2.5 min on 16 vCPUs (Intel Xeon).", "Together these used 2.0 vCPU-hours."]}}